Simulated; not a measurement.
{"formula": "MnCoGa2", "space_group": "I4/mmm", "property": "altermagnetism and spin splitting", "method": {"name": "r²SCAN", "program": "dft", "known_error": "Its classing of a given order agreed with a second analysis for all 137 antiferromagnets in our tests, so it is as sure as the calculated order and structure."}, "notes": ["In the calculated order, spins are parallel out to 2.69 Å, and opposed in all of the Co–Mn pairs at 3.61 Å and in none of the Co–Co pairs at 3.80 Å. The real crystal's pattern can be another.", "The remaining notes are on the crystal's structure and ground state.", "r²SCAN puts the magnetic metals Cr, Fe and Co too low in energy beside many of their compounds, so one that has been made can seem unstable, most of all where that element is among its competing phases.", "r²SCAN can give a metal moments that are too large, or that the real one lacks, and can choose the wrong order."], "values": {"is_altermagnet": false, "largest_spin_moment_within_a_sphere_μB": 3.5}, "structure": {"cell": {"a": 3.804, "c": 7.228}, "sites": [["Mn", "2a", 0, 0, 0], ["Co", "2b", 0, 0, 0.5], ["Ga", "4d", 0, 0.5, 0.25]], "relaxed_in": "r²SCAN", "starting_structure": "a calculated one from the Alexandria database"}, "ground_state": {"method": "r²SCAN", "program": "dft", "energy_above_hull_meV_per_atom": 50, "magnetic_order": "antiferromagnetic"}, "notes_on_the_results": {"notes": ["It isn't an altermagnet, since a translation takes one spin's atoms to the other's, which makes the two spins' bands the same at every k-point. None of the orders that were searched is one.", "The remaining notes are on the crystal's structure and ground state.", "The crystal's relaxation began in space group Fmmm with 4 atoms in the primitive cell, and ended within 0.03 Å of the higher symmetry of space group I4/mmm."]}}